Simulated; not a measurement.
{"formula": "C8H18Cl2N2O2Zn", "space_group": "P-1", "property": "electric field gradients and quadrupole couplings", "method": {"name": "r²SCAN+rVV10", "program": "dft", "known_error": "In our tests on 74 crystals, 83 quadrupole couplings of various elements lay typically 10% from the measured ones, and within 25% four times in five, though small ones can be far off."}, "notes": ["The gradients are for atoms at rest. Vzz is the tensor's principal value of largest size. A coupling is the size of eQVzz/h, for the isotope's tabulated quadrupole moment Q (Stone, IAEA, INDC(NDS)-0833, 2021). A site's number counts its element's sites in the structure's order.", "Our tests had no ²H, and no ¹⁴N in a molecule. Where water or a CH₃, NH₃ or NH₄ group turns, a measured coupling is an average, and can be far smaller.", "The remaining notes are on the crystal's structure and ground state.", "In a crystal of molecules, the gap in r²SCAN+rVV10 was typically 35 to 45% narrower than by G₀W₀ in our tests."], "caution": "Some of these results are doubtful; see the notes after them.", "values": {"sites": {"N1": {"Vzz_1e21_V_per_m2": -6.45, "asymmetry": 0.26, "isotope": "14N", "quadrupole_coupling_size_MHz": 3.19, "highest_NQR_line_MHz": 2.6}, "N2": {"Vzz_1e21_V_per_m2": -6.29, "asymmetry": 0.39, "isotope": "14N", "quadrupole_coupling_size_MHz": 3.11, "highest_NQR_line_MHz": 2.64}, "H1": {"Vzz_1e21_V_per_m2": 2.67, "asymmetry": 0.05, "isotope": "2H", "quadrupole_coupling_size_MHz": 0.185, "highest_NQR_line_MHz": 0.141}, "H2": {"Vzz_1e21_V_per_m2": 2.71, "asymmetry": 0.05, "isotope": "2H", "quadrupole_coupling_size_MHz": 0.187, "highest_NQR_line_MHz": 0.143}, "H3": {"Vzz_1e21_V_per_m2": 2.7, "asymmetry": 0.05, "isotope": "2H", "quadrupole_coupling_size_MHz": 0.187, "highest_NQR_line_MHz": 0.142}, "H4": {"Vzz_1e21_V_per_m2": 2.71, "asymmetry": 0.04, "isotope": "2H", "quadrupole_coupling_size_MHz": 0.187, "highest_NQR_line_MHz": 0.142}, "H5": {"Vzz_1e21_V_per_m2": 3.2, "asymmetry": 0.06, "isotope": "2H", "quadrupole_coupling_size_MHz": 0.221, "highest_NQR_line_MHz": 0.169}, "H6": {"Vzz_1e21_V_per_m2": 2.7, "asymmetry": 0.06, "isotope": "2H", "quadrupole_coupling_size_MHz": 0.186, "highest_NQR_line_MHz": 0.143}, "H7": {"Vzz_1e21_V_per_m2": 2.64, "asymmetry": 0.08, "isotope": "2H", "quadrupole_coupling_size_MHz": 0.183, "highest_NQR_line_MHz": 0.141}, "H8": {"Vzz_1e21_V_per_m2": 2.71, "asymmetry": 0.06, "isotope": "2H", "quadrupole_coupling_size_MHz": 0.187, "highest_NQR_line_MHz": 0.143}, "H9": {"Vzz_1e21_V_per_m2": 2.67, "asymmetry": 0.07, "isotope": "2H", "quadrupole_coupling_size_MHz": 0.185, "highest_NQR_line_MHz": 0.142}, "H10": {"Vzz_1e21_V_per_m2": 2.73, "asymmetry": 0.04, "isotope": "2H", "quadrupole_coupling_size_MHz": 0.189, "highest_NQR_line_MHz": 0.143}, "H11": {"Vzz_1e21_V_per_m2": 2.74, "asymmetry": 0.1, "isotope": "2H", "quadrupole_coupling_size_MHz": 0.19, "highest_NQR_line_MHz": 0.147}, "H12": {"Vzz_1e21_V_per_m2": 2.7, "asymmetry": 0.07, "isotope": "2H", "quadrupole_coupling_size_MHz": 0.187, "highest_NQR_line_MHz": 0.144}, "H13": {"Vzz_1e21_V_per_m2": 2.55, "asymmetry": 0.07, "isotope": "2H", "quadrupole_coupling_size_MHz": 0.176, "highest_NQR_line_MHz": 0.135}, "H14": {"Vzz_1e21_V_per_m2": 2.56, "asymmetry": 0.07, "isotope": "2H", "quadrupole_coupling_size_MHz": 0.177, "highest_NQR_line_MHz": 0.136}, "H15": {"Vzz_1e21_V_per_m2": 2.66, "asymmetry": 0.1, "isotope": "2H", "quadrupole_coupling_size_MHz": 0.184, "highest_NQR_line_MHz": 0.143}, "H16": {"Vzz_1e21_V_per_m2": 2.56, "asymmetry": 0.06, "isotope": "2H", "quadrupole_coupling_size_MHz": 0.177, "highest_NQR_line_MHz": 0.135}, "H17": {"Vzz_1e21_V_per_m2": 2.56, "asymmetry": 0.07, "isotope": "2H", "quadrupole_coupling_size_MHz": 0.177, "highest_NQR_line_MHz": 0.136}, "H18": {"Vzz_1e21_V_per_m2": 2.75, "asymmetry": 0.07, "isotope": "2H", "quadrupole_coupling_size_MHz": 0.19, "highest_NQR_line_MHz": 0.146}, "Zn": {"Vzz_1e21_V_per_m2": -2.64, "asymmetry": 0.12, "isotope": "67Zn", "quadrupole_coupling_size_MHz": 7.78, "highest_NQR_line_MHz": 2.33}, "C1": {"Vzz_1e21_V_per_m2": 2.81, "asymmetry": 0.21}, "C2": {"Vzz_1e21_V_per_m2": 2.97, "asymmetry": 0.24}, "C3": {"Vzz_1e21_V_per_m2": 3.77, "asymmetry": 0.3}, "C4": {"Vzz_1e21_V_per_m2": 2.73, "asymmetry": 0.21}, "C5": {"Vzz_1e21_V_per_m2": 2.85, "asymmetry": 0.25}, "C6": {"Vzz_1e21_V_per_m2": 3.68, "asymmetry": 0.24}, "C7": {"Vzz_1e21_V_per_m2": 4.05, "asymmetry": 0.25}, "C8": {"Vzz_1e21_V_per_m2": 3.79, "asymmetry": 0.21}, "O1": {"Vzz_1e21_V_per_m2": -18.8, "asymmetry": 0.87, "isotope": "17O", "quadrupole_coupling_size_MHz": 11.6, "highest_NQR_line_MHz": 3.15}, "O2": {"Vzz_1e21_V_per_m2": -18.9, "asymmetry": 0.83, "isotope": "17O", "quadrupole_coupling_size_MHz": 11.7, "highest_NQR_line_MHz": 3.17}, "Cl1": {"Vzz_1e21_V_per_m2": 10.4, "asymmetry": 0.16, "Vzz_axis": "towards a neighbouring Zn", "isotope": "35Cl", "quadrupole_coupling_size_MHz": 20.6, "highest_NQR_line_MHz": 10.3}, "Cl2": {"Vzz_1e21_V_per_m2": 10.5, "asymmetry": 0.13, "Vzz_axis": "towards a neighbouring Zn", "isotope": "35Cl", "quadrupole_coupling_size_MHz": 20.8, "highest_NQR_line_MHz": 10.4}}}, "structure": {"cell": {"a": 8.217, "b": 8.155, "c": 9.388, "alpha": 90.32, "beta": 103.83, "gamma": 100.72}, "sites": [["N", "2i", 0.1449, 0.3503, 0.1562], ["N", "2i", 0.1967, 0.8145, 0.7018], ["H", "2i", -0.0104, 0.7984, 0.5175], ["H", "2i", 0.1028, 0.1457, 0.0064], ["H", "2i", 0.0952, 0.0318, 0.7085], ["H", "2i", 0.1068, 0.6351, 0.5249], ["H", "2i", 0.1669, 0.4317, 0.077], ["H", "2i", 0.1581, 0.0993, 0.1953], ["H", "2i", 0.1659, 0.8396, 0.3338], ["H", "2i", 0.237, 0.5449, 0.3188], ["H", "2i", 0.238, 0.3389, 0.3832], ["H", "2i", 0.2871, 0.0298, 0.8438], ["H", "2i", 0.3163, 0.7845, 0.7217], ["H", "2i", 0.3327, 0.2235, 0.6432], ["H", "2i", 0.3525, 0.8336, 0.4755], ["H", "2i", 0.399, 0.2974, 0.0264], ["H", "2i", 0.4042, 0.0921, 0.0905], ["H", "2i", 0.4531, 0.0609, 0.6564], ["H", "2i", 0.475, 0.5246, 0.2044], ["H", "2i", 0.4633, 0.5196, 0.6075], ["Zn", "2i", 0.1055, 0.6643, 0.8476], ["C", "2i", 0.1177, 0.7694, 0.5439], ["C", "2i", 0.1854, 0.1893, 0.1143], ["C", "2i", 0.2252, 0.8671, 0.4506], ["C", "2i", 0.2209, 0.9976, 0.7289], ["C", "2i", 0.2637, 0.4222, 0.2969], ["C", "2i", 0.3236, 0.0889, 0.629], ["C", "2i", 0.3716, 0.2121, 0.1116], ["C", "2i", 0.4473, 0.4366, 0.2874], ["O", "2i", 0.244, 0.0426, 0.4782], ["O", "2i", 0.4784, 0.2773, 0.2513], ["Cl", "2i", 0.1427, 0.41, 0.7862], ["Cl", "2i", 0.265, 0.7652, 0.0698]], "relaxed_in": "r²SCAN+rVV10", "starting_structure": "a measured one from the Crystallography Open Database"}, "ground_state": {"method": "r²SCAN+rVV10", "program": "dft", "energy_above_hull_meV_per_atom": 162, "magnetic_order": "none"}, "notes_on_the_results": {"notes": ["By Löwdin's projections, Cl1's p orbital along the axis of Vzz holds 1.82 electrons, and the two across it 1.95 each on average; Cl2's p orbital along the axis of Vzz holds 1.82 electrons, and the two across it 1.95 each on average. These counts move charge from anions to cations, so they compare only between sites with like neighbours, and to about 0.03 electron. In our tests an imbalance of under 0.2 electron followed the gradient poorly.", "Where the asymmetry is near 1, Vzz's sign and axis say little.", "The remaining notes are on the crystal's structure and ground state.", "Its volume ends 5% smaller than in the measured structure from which it began. The calculation leaves out thermal and zero-point expansion."]}, "run_times": {"this_property": ["r²SCAN+rVV10 single point with electric field gradients (66 atoms, 72 k-points): 23 s on 16 vCPUs (AMD EPYC).", "r²SCAN+rVV10 single point (66 atoms, 72 k-points): 78 s on 16 vCPUs (Intel Xeon).", "Together these used 27 vCPU-minutes."]}}